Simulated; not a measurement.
{"formula": "SrBeAsH", "space_group": "P3m1", "property": "orbital make-up of the electronic states", "method": {"name": "r²SCAN, with Löwdin's projections of the states", "program": "our DFT code", "known_error": "In our tests on 61 crystals, our DFT code and VASP agreed within 0.05 eV on a centre and 1 point on a share nine times in ten, but another choice of orbitals often changes a share by 10 to 60% of itself, and typically moves a centre by 0.1 eV, or by 0.3 for an early metal's d and 0.7 for a metal's p."}, "notes": ["Our DFT code projects the states on free atoms' orbitals, made orthogonal by Löwdin's method, and our own script averages over energy, so counts and shares are approximate.", "A shell's centre is the mean energy of the middle 80% of its filled states, over all its element's atoms, and its marks are the means around their 10% and 90% points. Its count includes its share of the bonds, so a formally empty shell has one too.", "Energies are from the valence-band top, and states are counted down to −12 eV, or −17 for As 4s and As 4p. A shell may have gaps between its marks, so its centre is a mean and needn't be a level. Weight in a distant band can pull a mark far out, and the centre too.", "The shares of the highest filled and the lowest empty state are means over any states that are degenerate with them. Those within 0.3 eV can differ, since a flatter band nearby can outweigh that state.", "The rest of the states lies in shells that aren't named, such as most elements' outer s, or in no orbital, as between the atoms. Most metals' empty p shells aren't projected on, so their neighbours' counts and shares take in part of that weight.", "The empty d shell of Sr is projected on for the shares, and not for the counts.", "The d shell of Sr is wide enough to take in part of the neighbours' states, so its weight in the filled states can be too high.", "The remaining notes are on the crystal's structure and ground state.", "The gap in r²SCAN is typically 20 to 30% too narrow, by our tests."], "values": {"filled_shells": {"As 4s": {"electrons_per_atom": 1.4, "centre_eV": -10.25, "lower_mark_eV": -10.8, "upper_mark_eV": -8.2}, "As 4p": {"electrons_per_atom": 4.2, "centre_eV": -1.9, "lower_mark_eV": -4.2, "upper_mark_eV": -0.8}, "H 1s": {"electrons_per_atom": 1.3, "centre_eV": -4.46, "lower_mark_eV": -5.6, "upper_mark_eV": -1.1}}, "shares_within_0.3_eV_of_the_valence_band_top_percent": {"As 4p": 63, "H 1s": 21, "Sr 4d": 8, "the rest": 7}, "shares_within_0.3_eV_of_the_conduction_band_bottom_percent": {"Sr 4d": 53, "As 4p": 5, "As 4s": 4, "H 1s": 1, "the rest": 37}, "shares_of_the_highest_filled_state_percent": {"As 4p": 60, "H 1s": 30, "As 4s": 1, "Sr 4d": 1, "the rest": 8}, "shares_of_the_lowest_empty_state_percent": {"Sr 4d": 53, "As 4p": 4, "As 4s": 2, "H 1s": 1, "the rest": 39}}, "structure": {"cell": {"a": 3.999, "c": 4.719}, "sites": [["Sr", "1a", 0, 0, 0], ["Be", "1b", "1/3", "2/3", 0.4327], ["As", "1c", "2/3", "1/3", 0.5339], ["H", "1b", "1/3", "2/3", 0.1236]], "relaxed_in": "r²SCAN", "starting_structure": "a calculated one from the Alexandria database"}, "ground_state": {"method": "r²SCAN", "program": "our DFT code", "energy_above_hull_meV_per_atom": 0, "magnetic_order": "none"}, "run_times": {"this_property": ["Our DFT code, r²SCAN single point with density of states, 2 runs (4 atoms, 294 k-points, 3,072-point k-mesh for the density of states): 20 s each on 4 vCPUs (Intel Xeon).", "Of these, the runs added for the analysis of the shells (methods run: r²SCAN) used 80 vCPU-seconds.", "Of these, the runs added for the analysis of the band edges (methods run: r²SCAN) used 80 vCPU-seconds.", "A calculation may also rest on runs that weren't added for it."]}}